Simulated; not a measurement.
{"formula": "Ti4FeCo5", "space_group": "P4/mmm", "property": "orbital make-up of the electronic states", "method": {"name": "r²SCAN, with Löwdin's projections of the states", "program": "our DFT code", "known_error": "In our tests on 61 crystals, our DFT code and VASP agreed within 0.05 eV on a centre and 1 point on a share nine times in ten, but another choice of orbitals often changes a share by 10 to 60% of itself, and typically moves a centre by 0.1 eV, or by 0.3 for an early metal's d and 0.7 for a metal's p."}, "notes": ["Our DFT code projects the states on free atoms' orbitals, made orthogonal by Löwdin's method, and our own script averages over energy, so counts and shares are approximate.", "A shell's centre is the mean energy of the middle 80% of its filled states, over all its element's atoms, and its marks are the means around their 10% and 90% points. Its count includes its share of the bonds, so a formally empty shell has one too.", "Energies are from the Fermi level, and states are counted down to −12 eV, or −17 for Ti 3d. A shell may have gaps between its marks, so its centre is a mean and needn't be a level. Weight in a distant band can pull a mark far out, and the centre too.", "Densities of states are of both spins, and are converged to about 5%, except beside narrow peaks and in dips. Those at the Fermi level are averaged over about 0.1 eV, so beside a steep edge they take in its tail.", "The rest of the states lies in shells that aren't named, such as most elements' outer s, or in no orbital, as between the atoms. Most metals' empty p shells aren't projected on, so their neighbours' counts and shares take in part of that weight.", "The remaining notes are on the crystal's structure and ground state.", "r²SCAN puts the magnetic metals Cr, Fe and Co too low in energy beside many of their compounds, so one that has been made can seem unstable, most of all where that element is among its competing phases.", "r²SCAN can give a metal moments that are too large, or that the real one lacks, and can choose the wrong order."], "structure": {"cell": {"a": 2.963, "c": 14.765}, "sites": [["Ti", "2g", 0, 0, 0.1945], ["Ti", "2g", 0, 0, 0.3981], ["Fe", "1a", 0, 0, 0], ["Co", "1d", 0.5, 0.5, 0.5], ["Co", "2h", 0.5, 0.5, 0.0922], ["Co", "2h", 0.5, 0.5, 0.2958]], "relaxed_in": "r²SCAN", "starting_structure": "a calculated one from the Alexandria database"}, "values": {"filled_shells": {"Ti 3d": {"electrons_per_atom": 3.0, "centre_eV": -2.41, "lower_mark_eV": -4.3, "upper_mark_eV": -0.6}, "Fe 3d": {"electrons_per_atom": 6.6, "centre_eV": -3.65, "lower_mark_eV": -5.4, "upper_mark_eV": -1.8}, "Co 3d": {"electrons_per_atom": 7.8, "centre_eV": -2.72, "lower_mark_eV": -4.2, "upper_mark_eV": -1.5}}, "states_at_the_fermi_level_per_eV_per_atom": 0.47, "mean_states_per_eV_per_atom_in_ranges_from_the_fermi_level": {"−1.5 to 0 eV": 0.59, "−0.3 to 0 eV": 0.44, "0 to 0.3 eV": 0.56, "0 to 1.5 eV": 1.33}, "shares_at_the_fermi_level_percent": {"Ti 3d": 62, "Co 3d": 17, "Fe 3d": 4, "the rest": 16}, "states_at_the_fermi_level_per_eV_per_atom_of_its_element": {"Ti 3d": 0.72, "Fe 3d": 0.19, "Co 3d": 0.16}}, "ground_state": {"method": "r²SCAN", "program": "our DFT code", "energy_above_hull_meV_per_atom": 8, "magnetic_order": "ferromagnetic"}, "notes_on_the_results": {"notes": ["Within 1.5 eV of the Fermi level the density of states, per eV and atom and averaged over about 0.1 eV, is highest (2.39) at +1.20 eV. Within 1.5 eV of the Fermi level it is lowest (0.33) at −0.45 eV."]}, "run_times": {"this_property": ["Our DFT code, r²SCAN single point with density of states (10 atoms, 432 k-points, 2,420-point k-mesh for the density of states, spin-polarised): 41 s on 16 vCPUs (AMD EPYC)."]}}